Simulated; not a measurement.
{"formula": "Zn3TeS2", "space_group": "Cc", "property": "spontaneous polarisation and its reversal", "method": {"name": "r²SCAN, by the Berry phase along a path from a relaxed non-polar structure, at 0 K", "program": "The DFT code, with our own scripts for that structure, the path, the branch and the barrier", "known_error": "The error of these figures isn't known, since our tests against measurement counted no such run."}, "notes": ["Of six far references that were found, DFT was given only the two that a learned potential, PET-OMat, chose after relaxing each itself. No value here is the potential's.", "References were sought only in the crystal's primitive cell. An antipolar order that needs a larger cell wasn't tried, and could lie far lower, even below the crystal.", "The search can miss a real ferroelectric, as in our tests it did NaNO₂, which reverses by turning its groups.", "The values leave out spin–orbit coupling.", "The remaining notes are on the crystal's structure and ground state.", "The gap in r²SCAN is typically 20 to 30% too narrow, by our tests."], "caution": "Some of these results are doubtful; see the notes after them.", "structure": {"cell": {"a": 6.892, "b": 11.947, "c": 6.883, "beta": 109.35}, "sites": [["Zn", "4a", 0, 0.0813, 0], ["Zn", "4a", 0.0364, 0.2355, 0.5024], ["Zn", "4a", 0.0448, 0.3992, 0.0326], ["Te", "4a", 0.4021, 0.0859, 0.1348], ["S", "4a", 0.4005, 0.2568, 0.6369], ["S", "4a", 0.4021, 0.4171, 0.1359]], "relaxed_in": "r²SCAN", "starting_structure": "a calculated one from the Alexandria database"}, "values": {"spontaneous_polarisation_μC_per_cm2": null, "switching_barrier_upper_bound_meV_per_atom": null, "polar_well_depth_upper_bound_meV_per_atom": null, "ideal_switching_field_upper_bound_MV_per_cm": null}, "ground_state": {"method": "r²SCAN", "program": "dft", "energy_above_hull_meV_per_atom": 42, "magnetic_order": "none"}, "notes_on_the_results": {"notes": ["Those differ slightly, which adds to the error of any difference between the runs, and can by itself fail a check.", "This run failed a check, so its figures are only in these notes, as calculated, and aren't given as values. The route that was found is so long and so high that it says little of the crystal's own polarisation.", "The polarisation came out as 58.3 μC/cm², along [−0.33 0 −1]. The polarisation is the change from the reference, a non-polar structure halfway to the reversed crystal, on the one branch that the Berry phase follows over 10 points of a path from there to the crystal, which are interpolated and not relaxed. It is the charge that this route carries, and one that moves other atoms, or turns whole molecules, can give another size or the opposite sign.", "Relaxed with its symmetry held, the reference has space group C2/c, and came out 287 meV per atom above the crystal.", "With its own axes and origin, it has a = 7.174 Å, b = 12.37 Å, c = 7.162 Å and beta = 109.08°, with Zn at 4e (0, 0.0872, 0.25), Zn at 8f (0.1621, 0.3885, 0.1356), Te at 4e (0, 0.5673, 0.25), S at 4e (0, 0.2604, 0.25) and S at 4e (0, 0.9123, 0.25).", "From the reference to the crystal, the crystal's sites move along the polarisation by Zn1 +0.88, Zn2 +1.61, Zn3 −0.07, Te +0.01, S1 0.00 and S2 0.00 Å, measured from the mean of the S atoms. The largest shift in any direction is 2.03 Å, of Zn.", "Barrier to reversal: at most 325 meV per atom, at 50% of the way from the crystal to the reference. The points between the two are interpolated and not relaxed, so the hump may be far smaller or absent on a better path, and another route could be easier. Without the hump, the barrier would be the reference's own height.", "Ideal switching field: at most 106 MV/cm, from the path's steepest slope of the energy against the polarisation, with the whole crystal turning over at once. Real crystals switch at far lower fields, by moving the walls between domains, if they don't break down first.", "The path has a gap at every point that was calculated, and the reference's is 1.80 eV.", "Another reference, in space group C2/m, lies 289 meV per atom above the crystal. Its unrelaxed path's barrier is 473 meV per atom. By that route the polarisation would be 71.6 μC/cm² along [1 0 1], since other atoms end in other places, and so more or less charge is carried across the crystal.", "The search found only far references, which take a large shear, or a shift of over 1.2 Å for some atom or 0.56 Å as a root mean square. A real crystal may well not switch by so long a route.", "A path with a barrier of over 300 meV per atom doesn't show that a field could reverse the crystal."]}, "run_times": {"this_property": ["The learned potential PET-OMat, screening of polarisation-switching paths (12 atoms, 6 paths): 35 s on 4 vCPUs (AMD EPYC).", "r²SCAN relaxation, 2 runs (12 atoms): 25 s (32 k-points, 5 steps) and 44 s (36 k-points, 15 steps) on 4 vCPUs (Intel Xeon).", "r²SCAN relaxation, 3 runs (12 atoms): from 16 s (80 k-points, 5 steps) to 31 s (48 k-points, 15 steps) on 16 vCPUs (Intel Xeon), summing to 68 s.", "r²SCAN single point (12 atoms, 135 k-points): 32 s on 4 vCPUs (Intel Xeon).", "r²SCAN single point with band energies, 4 runs (12 atoms): from 9 s (32 k-points, bands at 78 k-points) to 17 s (120 k-points, bands at 278 k-points) on 16 vCPUs (Intel Xeon), summing to 52 s.", "r²SCAN single point with band energies (12 atoms, 32 k-points, bands at 15 k-points): 23 s on 4 vCPUs (Intel Xeon).", "r²SCAN single point with Berry-phase polarisation, 10 runs (12 atoms, 5×5×5 k-mesh): 27 to 57 s each on 4 vCPUs (Intel Xeon), summing to 6.8 min.", "r²SCAN single point with Berry-phase polarisation, 10 runs (12 atoms, 6×6×6 k-mesh): 22 to 37 s each on 16 vCPUs (Intel Xeon), summing to 4.6 min.", "r²SCAN single point with Berry-phase polarisation (12 atoms, 6×6×6 k-mesh): 73 s on 16 vCPUs (Intel Xeon).", "Together these used 2.7 vCPU-hours."]}}